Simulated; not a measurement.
{"formula": "Mg2Ge", "space_group": "Fm-3m", "property": "relaxed structure and ground state", "method": {"name": "PBE", "program": "VASP 6.6.1", "in_general": "The crystal is relaxed with density functional theory in VASP, a plane-wave PAW code, using PBE, a GGA functional, with spin. DFT starts from a learned potential's guess (PET-MAD or PET-OMat) where that lies near the starting structure, and from the starting structure too where the guess goes far. A few collinear magnetic orders are tried wherever a moment survives, and the relaxation keeps the starting symmetry unless such an order lowers it. All this is at 0 K, for perfectly ordered crystals, without zero-point energy, spin–orbit coupling, a Hubbard U or long-range dispersion forces. VASP gives the energies, forces and stresses, and our own optimiser moves the atoms and the cell, with the stress corrected for the finite cutoff."}, "values": {"volume_Å3_per_atom": 22.0, "density_g_per_cm3": 3.05, "formation_energy_eV_per_atom": -0.272, "band_gap_eV": 0.16, "least_direct_gap_eV": 0.96, "magnetic_order": "none"}, "structure": {"cell": {"a": 6.415}, "sites": [["Mg", "8c", 0.25, 0.25, 0.25], ["Ge", "4a", 0, 0, 0]], "relaxed_in": "PBE", "starting_structure": "a measured one from the Crystallography Open Database", "before_relaxation": {"space_group": "Fm-3m", "cell": {"a": 6.378}, "sites": [["Mg", "8c", 0.25, 0.25, 0.25], ["Ge", "4a", 0, 0, 0]]}}, "measured": ["Measured at an unlisted temperature: a = 6.378 Å (Wyckoff, Crystal Structures, volume 1, 1963; COD 9009014). That cell is probably in the old kX units, and so may be 0.2% too short. The relaxed volume is 1.8% larger."], "notes_on_the_results": {"notes": ["Relaxed Mg₂Ge: space group Fm-3m, 3 atoms in the primitive cell, 22.00 Å³ per atom, 3.05 g/cm³", "Neighbours: Mg has 4 Ge at 2.78 Å and 6 Mg at 3.21 Å. Ge has 8 Mg at 2.78 Å [cube].", "Formation energy: −0.272 eV per atom, from hcp Mg (space group P6_3/mmc) and Ge (space group Fd-3m).", "Magnetism: no moments survive from a start with parallel spins.", "Band gap (PBE): 0.16 eV, indirect, from Γ to X. The least direct gap is 0.96 eV, at Γ."]}, "run_times": {"this_calculation": ["The learned potential PET-MAD, first guess at the structure, which DFT may not use (3 atoms): 15 s on 4 vCPUs (AMD EPYC).", "VASP, PBE single point, 2 runs (3 atoms): 6 s (4×4×4 k-mesh, spin-polarised, light settings) and 10 s (7×7×7 k-mesh) on 16 vCPUs.", "The learned potential PET-OMat, finite-difference Hessian to precondition DFT's relaxation (3 atoms): 11 s on 4 vCPUs (AMD EPYC).", "VASP, PBE relaxation (3 atoms, 5×5×5 k-mesh, 2 steps): 7 s on 16 vCPUs (Intel Xeon).", "VASP, PBE single point with band energies (3 atoms, 7×7×7 k-mesh, bands at 118 k-points): 24 s on 16 vCPUs (AMD EPYC).", "Together these used 14 vCPU-minutes."]}}